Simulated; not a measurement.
{"formula": "SrPtSn2Si", "space_group": "I4mm", "property": "optical response and colour of a metal", "method": {"name": "r²SCAN", "program": "dft", "known_error": "In our tests on 21 metals, its reflectance near 633 nm missed the measured one by 4 percentage points in the median, but by 19 to 28 in copper, TiN and AuAl₂, and in an earlier test by 38 in VN."}, "notes": ["The spectrum is that of independent particles, without local fields or spin–orbit coupling. The free electrons' damping isn't calculated, but taken as 0.1 eV. The transitions between bands are smeared by 0.1 eV, and their lifetimes, which would smooth peaks and dips, are left out.", "A reflectance is a flat surface's at normal incidence, and the colour is that of its mirror reflection in daylight. They and ε are means over polarisations. The film is free-standing and has that mean ε, and the sunlight is AM1.5G. The sphere is far smaller than the wavelength, and a value for a range is a mean over photon energy. The dip is the lowest clear local minimum from 390 to 750 nm, and its place is only rough.", "The lowest plasmon is taken as the first energy at which ε₁ rises through zero with an ε₂ under 2, or under 5 if that zero is sharp. The strongest peak of energy loss can lie far higher. Over 8 eV ε₁ often grazes zero, so the plasmon can be many eV wide, and another zero could have counted. Its energy hasn't been tested against measurement.", "The remaining notes are on the crystal's structure and ground state.", "r²SCAN puts grey tin, the reference for Sn, about 0.1 eV per atom too far below white tin, the metal (against the real difference in Mehl et al., arXiv:2010.07168). So a metal's formation energy can be about 0.1 eV too high for each Sn atom, as our fit to measured intermetallics also finds, with a wide scatter. That changes its energy above the hull only where elemental Sn is a competing phase."], "values": {"unscreened_plasma_energy_of_free_electrons_eV": 4.13, "least_unscreened_plasma_energy_over_polarisations_eV": 4.01, "polarisation_of_plasmon_and_onset": "none, as they are those of the mean ε", "lowest_plasmon_eV": 13.3, "interband_onset_eV": null, "reflectance_percent": {"450 nm": 58, "550 nm": 52, "633 nm": 50, "650 nm": 50}, "permittivity_at_633_nm": {"ε1": 6.0, "ε2": 18}, "dip_in_reflectance": {"wavelength_nm": 660, "reflectance_percent": 50}, "interband_ε2": {"0.5 eV": 51, "0.75 eV": 43, "1 eV": 39, "1.25 eV": 26, "1.5 eV": 17, "2 eV": 18, "3 eV": 17, "5 eV": 6.0}, "colour_CIELAB": {"L*": 77, "a*": 1, "b*": -5, "C*": 5}, "sunlight_absorbed_by_an_opaque_piece_percent": 42, "daylight_through_a_10_nm_film_percent": 21, "width_of_hyperbolic_range_eV": 0.0, "absorption_of_a_small_sphere_in_water_um2_per_um3": {"400 to 700 nm": 12, "700 to 1350 nm": 5.8}, "mean_interband_ε2_from_800_to_2500_nm": 35}, "structure": {"cell": {"a": 4.674, "c": 10.711}, "sites": [["Sr", "2a", 0, 0, 0], ["Pt", "2a", 0, 0, 0.3702], ["Sn", "4b", 0, 0.5, 0.2431], ["Si", "2a", 0, 0, 0.5867]], "relaxed_in": "r²SCAN", "starting_structure": "a calculated one from the Open Quantum Materials Database"}, "ground_state": {"method": "r²SCAN", "program": "dft", "energy_above_hull_meV_per_atom": 44, "magnetic_order": "none"}, "notes_on_the_results": {"notes": ["The free electrons' plasma energy is 4.13 eV (4.2 across c and 4.0 along c). The mean ε₁ first rises through zero at 1.60 eV, but with an ε₂ of 16 that is too damped to count as a plasmon. The lowest zero that is sharp, or has little loss, is the plasmon at 13.30 eV.", "Up to 8 eV, the mean ε₂ of the transitions between bands has local peaks of 51 at 0.5 eV and 22 at 2.6 eV. It is already over 1 at 0.3 eV, the lowest energy that is looked at, so no onset is given. A clear window, in which it stays under 1 just above the plasmon, is looked for only where the plasmon lies under 5 eV.", "At 633 nm, depending on the polarisation, it reflects 50% across c and 48% along c, a contrast of 2 points.", "The absorption of a small sphere of it in water has no strong, clear peak between 0.5 and 5 eV, but rises to 88 μm² per μm³ by 5 eV. The sphere's plasmon needs ε₁ near −3.5 and a small ε₂.", "From 1.00 eV to 1.87 eV, ε₁ is negative for one polarisation and positive for another, and that is the widest of several such stretches. But to count as hyperbolic it has to be larger in size than ε₂ in both, and no such range is 0.05 eV wide. Within that stretch it comes nearest at 1.40 eV, where ε is −13 + 21i across c and 8.5 + 14i along c."]}, "run_times": {"this_property": ["r²SCAN single point with independent-particle optics (5 atoms, 512 k-points, 75 bands, k·p interpolation between the k-points): 62 s on 4 vCPUs (AMD EPYC)."]}}